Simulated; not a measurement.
{"formula": "Y2Pd5Au5", "space_group": "C2/m", "property": "orbital make-up of the electronic states", "method": {"name": "r²SCAN, with Löwdin's projections of the states", "program": "our DFT code", "known_error": "In our tests on 61 crystals, our DFT code and VASP agreed within 0.05 eV on a centre and 1 point on a share nine times in ten, but another choice of orbitals often changes a share by 10 to 60% of itself, and typically moves a centre by 0.1 eV, or by 0.3 for an early metal's d and 0.7 for a metal's p."}, "notes": ["Our DFT code projects the states on free atoms' orbitals, made orthogonal by Löwdin's method, and our own script averages over energy, so counts and shares are approximate.", "A shell's centre is the mean energy of the middle 80% of its filled states, over all its element's atoms, and its marks are the means around their 10% and 90% points. Its count includes its share of the bonds, so a formally empty shell has one too.", "Energies are from the Fermi level, and states are counted down to −12 eV, or −17 for Y 4d. A shell may have gaps between its marks, so its centre is a mean and needn't be a level. Weight in a distant band can pull a mark far out, and the centre too.", "Densities of states are of both spins, and are converged to about 5%, except beside narrow peaks and in dips. Those at the Fermi level are averaged over about 0.1 eV, so beside a steep edge they take in its tail.", "The d shell of Y is wide enough to take in part of the neighbours' states, so its weight in the filled states and at the Fermi level can be too high.", "These states are calculated without spin–orbit coupling, which would split Au 5d."], "caution": "Some of these results are doubtful; see the notes after them.", "values": {"filled_shells": {"Y 4d": {"electrons_per_atom": 2.1, "centre_eV": -3.52, "lower_mark_eV": -6.1, "upper_mark_eV": -0.8}, "Pd 4d": {"electrons_per_atom": 9.4, "centre_eV": -2.59, "lower_mark_eV": -4.8, "upper_mark_eV": -1.3}, "Au 5d": {"electrons_per_atom": 9.7, "centre_eV": -4.76, "lower_mark_eV": -6.0, "upper_mark_eV": -2.5}}, "states_at_the_fermi_level_per_eV_per_atom": 0.28, "mean_states_per_eV_per_atom_in_ranges_from_the_fermi_level": {"−1.5 to 0 eV": 0.6, "−0.3 to 0 eV": 0.31, "0 to 0.3 eV": 0.27, "0 to 1.5 eV": 0.36}, "shares_at_the_fermi_level_percent": {"Pd 4d": 27, "Y 4d": 19, "Au 5d": 9, "the rest": 44}, "states_at_the_fermi_level_per_eV_per_atom_of_its_element": {"Y 4d": 0.32, "Pd 4d": 0.18, "Au 5d": 0.061}}, "structure": {"cell": {"a": 12.109, "b": 4.149, "c": 9.28, "beta": 114.98}, "sites": [["Y", "4i", 0.0838, 0, 0.7478], ["Pd", "2a", 0, 0, 0], ["Pd", "4i", 0.1672, 0, 0.4947], ["Pd", "4i", 0.2556, 0, 0.2533], ["Au", "2d", 0, 0.5, 0.5], ["Au", "4i", 0.3366, 0, 0.9956], ["Au", "4i", 0.4068, 0, 0.7443]], "relaxed_in": "r²SCAN", "starting_structure": "a calculated one from the Alexandria database"}, "ground_state": {"method": "r²SCAN", "program": "our DFT code", "energy_above_hull_meV_per_atom": 30, "magnetic_order": "none"}, "notes_on_the_results": {"notes": ["Within 1.5 eV of the Fermi level the density of states, per eV and atom and averaged over about 0.1 eV, is highest (1.39) at −1.40 eV. Within 1.5 eV of the Fermi level it is lowest (0.27) at +0.20 eV.", "The rest of the states lies in shells that aren't named, such as most elements' outer s, or in no orbital, as between the atoms. At the Fermi level it is so large that the named shells are a poor description. Most metals' empty p shells aren't projected on, so their neighbours' counts and shares take in part of that weight."]}, "run_times": {"this_property": ["Our DFT code, r²SCAN single point with density of states (12 atoms, 10×10×10 k-mesh, 18×18×18 k-mesh for the density of states): 7.4 min on 16 vCPUs (AMD EPYC)."]}}